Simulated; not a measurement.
{"conductor": "MoSi2 (C11b)", "fault": "Si-rich antiphase boundary on (0 0 1), with the vector 1/3[0 0 -1]", "series": ["Planar faults in MoSi2 (C11b)", "The Si-rich antiphase boundary on (0 0 1), with the vector 1/3[0 0 -1], in C11b conductors"], "method_of_the_energies": "Plane-wave PAW DFT in our DFT code, at 0 K, without vibrations or spin–orbit coupling. The periodic cell has 29 atoms, and two faults about 19 Å apart, which an inversion makes alike. r²SCAN relaxed its atoms (to 0.015 eV/Å, on a coarser mesh, and without the program's test for saddles) and its third vector. The energies are single points on a mesh of 1,156 k-points in the whole zone, in 2 layers along the normal, with a Gaussian smearing of 0.15 eV extrapolated to none, and with the search for lower electronic states on. Those in PBEsol and RPBE are on r²SCAN's structures, scaled evenly to each method's own bulk volume. The plane waves fade out smoothly around 450 eV in r²SCAN, 450 eV in PBEsol and 450 eV in RPBE. The fault's energy is the excess over the perfect crystal, on the same k-points in the plane, so that much of their error cancels. This fault is off the crystal's composition, so its energy depends on the chemical potential of Si. It's given at that of elemental Si, the highest possible, at which the compound needn't be stable. It rises by 1.57 J/m² for each eV by which that potential is lower.", "method_of_the_resistance": "Landauer transmission at zero bias between two semi-infinite perfect crystals, from plane-wave PAW DFT in our DFT code, in r²SCAN, PBEsol and LAK (the meta-GGA of Lebeda, Aschebrock and Kümmel), all on one structure. The junction's potential comes from a slab of 53 atoms, with about 25 Å or more of each crystal, k-points that span 38 Å or more, a Gaussian smearing of 0.1 eV and no search for lower electronic states. The program then solved that slab again with Fermi–Dirac occupations at 300 K, on k-points that it chose for an error of 2% in the resistance (1764 inequivalent ones in r²SCAN, where the table of runs counts the first run's). Each crystal's potential comes from a bulk run of its own. The plane waves fade out smoothly around 450 eV in r²SCAN, 300 eV in PBEsol and 570 eV in LAK. The conductance per area, G, is averaged over the electrons' energies at 300 K, with the atoms at rest, and is summed over 1,690 inequivalent k-points in r²SCAN, which the program refined. With G₁ and G₂ the perfect crystals' ballistic conductances, the specific resistance is 1/G − (1/G₁ + 1/G₂)/2, a formula that takes the arriving electrons' directions to be randomised. 1 fΩ m² is 10⁻¹⁵ Ω m². The junction is one fault of the periodic cell, cut midway to the next on each side, and not relaxed again.", "structure_found_by": "The crystal above a plane was moved by the vector, which has a part along the normal, so that atomic layers are missing or doubled there. The plane's place was chosen to leave it Si-rich. r²SCAN relaxed that from a shaken start, in its smallest repeat. So it's the sharp fault, with no search for a wider or rebuilt one.", "tests": "For four faults in Cu, Ru and NiAl, a cell about 1.5 times as long, on finer meshes, changed the energy by under 1% and the resistance by under 3%. On 15 ordered grain boundaries in 11 conductors, 25 Å of each crystal in the slab changed the resistance by at most 0.5%. As a second code, SIESTA with TBtrans repeated 21 of our smaller general boundaries and faults in PBEsol, on the same structures and by the same formula. Of those, 9 had guests, and all were drawn at random. Our DFT code's whole resistance differed from SIESTA's by a median 0.9%, and by at most 19%.", "lab_check": "We found no usable measurement of the resistance of a boundary or fault in such a compound. On elemental metals' clean boundaries this method missed its lab check, as in earlier studies, since real polycrystals resisted up to several times as much. These energies haven't been compared with measurements.", "geometry": {"r²SCAN_lattice_constants_A": [3.202, 3.202, 7.818], "further_slide_as_it_relaxed_A": 0.0, "Si_atoms_beyond_the_formula's_per_nm2": 9.8}, "doubts": ["Some of these results are doubtful; see the notes after them."], "energy_at_the_chemical_potential_of_elemental_Si_J_m2": {"r²SCAN": 2.625, "PBEsol": 2.033, "RPBE": 2.22}, "resistance": {"r²SCAN": {"specific_resistance_fOhm_m2": 2.63, "conductance_per_fOhm_m2": 0.09162, "perfect_crystal's_ballistic_conductance_per_fOhm_m2": 0.121, "percent_of_channels_reflected": 24.1, "program's_estimate_of_the_k_sum's_error_in_the_conductance_percent": 0.4}, "PBEsol": {"specific_resistance_fOhm_m2": 2.49, "conductance_per_fOhm_m2": 0.1034, "perfect_crystal's_ballistic_conductance_per_fOhm_m2": 0.139, "percent_of_channels_reflected": 25.8, "program's_estimate_of_the_k_sum's_error_in_the_conductance_percent": 0.5}, "LAK": {"specific_resistance_fOhm_m2": 2.89, "conductance_per_fOhm_m2": 0.07949, "perfect_crystal's_ballistic_conductance_per_fOhm_m2": 0.103, "percent_of_channels_reflected": 23.0, "program's_estimate_of_the_k_sum's_error_in_the_conductance_percent": 0.6}}, "its_range_across_methods_as_percent_of_their_mean": 15.0, "resistivity_that_one_such_fault_across_a_line_every_10_nm_would_add_uOhm_cm": {"r²SCAN": 26.3, "PBEsol": 24.9, "LAK": 28.9}, "copper_by_the_same_methods": {"of": "the mean of six asymmetric high-angle grain boundaries", "specific_resistance_fOhm_m2": {"r²SCAN": 0.185, "PBEsol": 0.184, "LAK": 0.19}, "this_one's_over_that": {"r²SCAN": 14, "PBEsol": 14, "LAK": 15}}, "the_fault": {"about": "In r²SCAN, against the perfect crystal with as many atoms, so that the excess volume and the changes in pairs include the change of composition. An atom is disturbed if its dozen or so nearest neighbours lie, as a root mean square, over 0.26 Å from their places on either side, where one of the wrong element counts as missing.", "repeat's_area_A2": 10.2, "excess_volume_A3_per_A2": -0.05, "disturbed_atoms_per_nm2": 29.3, "thickness_of_their_layer_A": 2.5, "change_in_pairs_within_2.92_A_per_nm2": {"Si–Si": 32.5, "Si–Mo": -32.5, "Mo–Mo": 0.0}, "shortest_distances_A": {"Si–Si": {"here": 2.54, "in_the_bulk": 2.58}, "Si–Mo": {"here": 2.57, "in_the_bulk": 2.6}, "Mo–Mo": {"here": 3.2, "in_the_bulk": 3.2}}, "roomiest_hole's_distance_to_its_atoms_A": {"here": 1.73, "in_the_bulk": 1.73}}, "structure": {"repeat_in_the_plane_A": [[3.2018, 0.0, 0.0], [0.0, 3.2018, 0.0]], "lower_crystal": {"fills_the_heights_below_A": -0.644, "vectors_A": [[0.0, 3.2018, 0.0], [-3.2018, 0.0, 0.0], [1.6009, -1.6009, 3.9091]], "atoms_A": [["Mo", 0.0, 0.0, 0.0], ["Si", 0.0, 0.0, 2.621], ["Si", 0.0, 0.0, 5.197]]}, "atoms_between_A": [["Mo", 0.0, 0.0, 0.0], ["Si", 1.601, 1.601, 1.288], ["Si", 0.0, 0.0, 2.62], ["Mo", 1.601, 1.601, 3.913], ["Si", 0.0, 0.0, 5.195], ["Si", 1.602, 1.601, 6.525], ["Mo", 0.001, 0.0, 7.831], ["Si", 1.604, 1.601, 9.13], ["Si", 0.01, 0.001, 10.399], ["Si", 1.618, 1.603, 11.67], ["Mo", 0.019, 0.002, 12.968], ["Si", 1.619, 1.603, 14.275], ["Si", 0.019, 0.002, 15.604], ["Mo", 1.619, 1.603, 16.887], ["Si", 0.018, 0.002, 18.179]], "upper_crystal": {"fills_the_heights_above_A": 18.845, "vectors_A": [[0.0, 3.2018, 0.0], [-3.2018, 0.0, 0.0], [1.6009, -1.6009, 3.9091]], "atoms_A": [["Mo", 3.22, 3.204, 12.981], ["Si", 3.22, 3.204, 15.603], ["Si", 3.22, 3.204, 18.178]]}}, "notes_on_the_results": {"doubts": ["In r²SCAN, PBEsol and LAK: a crystal has few channels. "]}, "run_times": ["r²SCAN relaxation of the bulk, in our DFT code (3 atoms): 53 s on 16 vCPUs (AMD EPYC).", "r²SCAN relaxation of the faulted cell, in our DFT code (29 atoms): 10 s on one H100.", "r²SCAN single points of the grains' perfect crystals, in our DFT code, 2 runs (3 atoms): 9 to 19 s each on one H200.", "r²SCAN single point of the bicrystal, in our DFT code (29 atoms): 21 s on one H200.", "PBEsol relaxation of the bulk, in our DFT code (3 atoms): 36 s on 16 vCPUs (AMD EPYC).", "PBEsol single point of the bicrystal, in our DFT code (29 atoms): 18 s on one H200.", "PBEsol single points of the grains' perfect crystals, in our DFT code (3 atoms): 19 s on one H200.", "RPBE relaxation of the bulk, in our DFT code (3 atoms): 35 s on 16 vCPUs (AMD EPYC).", "RPBE single point of the bicrystal, in our DFT code (29 atoms): 15 s on one H200.", "RPBE single points of the grains' perfect crystals, in our DFT code (3 atoms): 18 s on one H200.", "r²SCAN relaxation of the bulk, in our DFT code (2 atoms): 6 s on one H200.", "r²SCAN single point of elemental Si, in our DFT code (2 atoms): 7 s on one H100.", "PBEsol relaxation of the bulk, in our DFT code (2 atoms): 7 s on one H200.", "PBEsol single point of elemental Si, in our DFT code (2 atoms): 8 s on one H200.", "RPBE relaxation of the bulk, in our DFT code (2 atoms): 6 s on one H200.", "RPBE single point of elemental Si, in our DFT code (2 atoms): 7 s on one H200.", "r²SCAN transmission in our DFT code (53 atoms): 158 s on one H200.", "PBEsol transmission in our DFT code (53 atoms): 110 s on one H100.", "LAK transmission in our DFT code (53 atoms): 735 s on one H100."]}